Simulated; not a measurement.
{"formula": "NaTl2AlF6", "space_group": "R-3m", "property": "relaxed structure and formation energy", "method": {"name": "r²SCAN", "program": "our DFT code", "known_error": "On oxides and halides in our tests, it missed measured formation enthalpies by 0.07 eV per atom and volumes by 1% on average. Its competing phases and elements may have used any of our builds. Put on one zero, their energies agreed within 0.13 meV per atom in nine of ten, but about one magnetic run in fifty ended in another state."}, "notes": ["A learned potential took the relaxation's first steps, and DFT finished it. No distortion of lower symmetry was looked for, except any that an order of spins or orbitals brings, so the crystal may be unstable against one.", "The values with spin–orbit coupling rest on a further run, with no atom moved. All the others leave it out. In our tests on six compounds, our DFT code and VASP differed by 0.01 eV per atom on average in the coupling's effect on the formation energy.", "The hull is built from a list of measured and predicted phases of these elements, in the same method. Most of those were relaxed by a learned potential and then loosely by DFT, which in a few left the potential's cell as it was.", "Without spin–orbit coupling, which lowers free atoms of Tl, Pb, Bi and Po, the cohesive energy is too high.", "A label such as Tl1 counts that element's sites, in the structure's order.", "The formation energy is relative to bcc Na, hcp Tl, fcc Al and F₂ molecules.", "Without spin–orbit coupling, the gap in r²SCAN of a halide of Tl or Pb is typically about 10% too narrow.", "With spin–orbit coupling a gap in r²SCAN is usually too narrow, so it needn't be nearer the real one than the gap without."], "values": {"formation_energy_eV_per_atom": -2.966, "energy_above_hull_meV_per_atom": 20, "cohesive_energy_eV_per_atom": 4.38, "band_gap_eV": 5.21, "gap_is_direct": false, "least_direct_gap_eV": 5.28, "density_g_per_cm3": 6.38, "volume_Å3_per_atom": 14.92, "magnetic_order": "none", "formation_energy_with_spin_orbit_eV_per_atom": -2.926, "band_gap_with_spin_orbit_eV": 4.91, "least_direct_gap_with_spin_orbit_eV": 4.98, "dimensions_of_bonding": 3, "is_polar": false, "nearest_neighbours_Å": {"Al–F": 1.82, "Na–F": 2.18, "Tl–F": 2.93}, "neighbours": {"Na": "6 F (3 at 2.18 and 3 at 2.32 Å) [NaF₆ octahedron, angles 67 to 101°]", "Tl1": "12 F (3 at 3.00, 6 at 3.02 and 3 at 3.23 Å) [TlF₁₂ cuboctahedron]", "Tl2": "12 F (3 at 2.93, 6 at 2.98 and 3 at 3.11 Å) [TlF₁₂ anticuboctahedron]", "Al1 and Al2": "6 F at 1.82 Å [AlF₆ octahedron]", "F1 and F2": "1 Al at 1.82 Å, 1 Na at 2.18 to 2.32 Å and 4 Tl at 2.93 to 3.23 Å"}, "shortest_distances_of_other_pairs_Å": {"Na–Al": 2.86, "Na–Tl": 3.46, "Tl–Al": 3.6}, "lowest_mixture_of_other_formulas": [{"formula": "Tl3AlF6", "space_group": "Pnma", "share_of_atoms": 0.667, "formation_energy_eV_per_atom": -2.735, "structure_is_by_analogy": true}, {"formula": "Na3AlF6", "space_group": "P2_1/c", "share_of_atoms": 0.333, "formation_energy_eV_per_atom": -3.403, "structure_is_from": "the Materials Project"}], "energy_above_that_mixture_meV_per_atom": -9}, "structure": {"cell": {"a": 5.933, "c": 29.359}, "sites": [["Na", "6c", 0, 0, 0.0975], ["Tl", "6c", 0, 0, 0.2193], ["Tl", "6c", 0, 0, 0.3713], ["Al", "3a", 0, 0, 0], ["Al", "3b", 0, 0, 0.5], ["F", "18h", 0.1446, 0.8554, 0.5355], ["F", "18h", 0.1432, 0.8568, 0.9636]], "relaxed_in": "r²SCAN", "before_relaxation": {"source": "a calculated one from the Open Quantum Materials Database", "space_group": "R-3m", "cell": {"a": 5.829, "c": 28.655}, "sites": [["Na", "6c", 0, 0, 0.0977], ["Tl", "6c", 0, 0, 0.2197], ["Tl", "6c", 0, 0, 0.3722], ["Al", "3a", 0, 0, 0], ["Al", "3b", 0, 0, 0.5], ["F", "18h", 0.1463, 0.8537, 0.5364], ["F", "18h", 0.1472, 0.8528, 0.9628]]}}, "notes_on_the_results": {"notes": ["Through its 6 F, Na shares faces with 7 Tl and 1 Al, and corners with 3 Tl and 3 Al. Through its 12 F, Tl1 shares faces with 4 Na, 7 Tl and 3 Al, and corners with 9 Tl and 3 Al. Through its 12 F, Tl2 shares faces with 3 Na, 7 Tl and 4 Al, and corners with 3 Na and 9 Tl. Through its 6 F, Al1 shares faces with 2 Na and 6 Tl, and corners with 6 Tl. Through its 6 F, Al2 shares faces with 8 Tl, and corners with 6 Na.", "The crystal lies 20 meV per atom above another structure of this formula, one from Alexandria in space group Fm-3m. That structure has a formation energy of −2.986 eV per atom and 14.3 Å³ per atom, and is listed with 10 atoms in its primitive cell. On its own mesh of k-points, that structure's gap is 5.0 eV in r²SCAN.", "No moments survive from a start with parallel spins.", "The band gap is indirect, from the zone-boundary point k = (0, 0.5, 1) to the zone-boundary point k = (0.5, 0, 0.5). The least direct gap lies at the zone-boundary point k = (0.5, 0, 0.5). Here k is in the reciprocal axes of the conventional cell."]}, "run_times": {"relaxation_and_ground_state": ["The learned potential PET-MAD, first guess at the structure, which DFT may not use (20 atoms): 14 s on 4 vCPUs (AMD EPYC).", "Our DFT code, r²SCAN single point, 2 runs (20 atoms): 8 s (25 k-points) and 24 s (32 k-points, spin-polarised) on 4 vCPUs (Intel Xeon).", "Our DFT code, r²SCAN relaxation (20 atoms, 32 k-points, 6 steps): 21 s on 4 vCPUs (Intel Xeon).", "Our DFT code, r²SCAN relaxation (20 atoms, 196 k-points, 2 steps): 11 s on 16 vCPUs (Intel Xeon).", "Our DFT code, r²SCAN single point with band energies (20 atoms, 32 k-points, bands at 41 k-points): 6 s on 16 vCPUs (Intel Xeon).", "Our DFT code, r²SCAN single point with band energies (20 atoms, 32 k-points, bands at 30 k-points): 17 s on 4 vCPUs (Intel Xeon).", "Our DFT code, r²SCAN+SOC single point with band energies, 2 runs (20 atoms, 25 k-points): 11 s (bands at 9 k-points) and 13 s (with a search for the band edges over many further k-points) on 16 vCPUs (Intel Xeon).", "Together these used 17 vCPU-minutes."]}}